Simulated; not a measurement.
{"formula": "Li3CrNp2Se6", "space_group": "C2/m", "property": "effective masses", "method": {"name": "r²SCAN without spin–orbit coupling or phonons, as the bare bands' conductivity masses, averaged over each edge's carriers at 300 K", "program": "The DFT code and BoltzTraP2 26.3.1", "known_error": "We have no test on magnets or on f bands, whose masses depend strongly on the functional."}, "notes": ["A carrier's mass is the harmonic mean over directions.", "The distance to the next band is the least at one k-point, among the states within 0.1 eV of the edge.", "A density-of-states mass is that of one band with both spins which would hold as many carriers.", "The moments are held in their order, which a real crystal may have lost at 300 K. Another order, even of nearly the same energy, can halve or double a heavy mass.", "In reality an actinide's 5f bands are much changed by spin–orbit coupling and by correlation, which are left out, so the figures for any edge that is made of them are only a rough guide.", "Coordinates of k are in the reciprocal axes of the conventional cell.", "The remaining notes are on the crystal's structure and ground state.", "A partly filled 5f shell has several states in r²SCAN, and a calculation can end in one that is up to 0.1 eV per atom above the lowest, with another gap and another ranking of the magnetic orders.", "The ground state's moments on neptunium are the spins alone, without the orbital moments that spin–orbit coupling brings. The real moments on neptunium, and their order, may be quite different, or they may vanish.", "r²SCAN puts the filled 5f levels of neptunium too high and the empty ones too low, so the real gap may be much wider than r²SCAN's.", "With spin–orbit coupling a gap in r²SCAN is usually too narrow, so it needn't be nearer the real one than the gap without.", "r²SCAN can choose the wrong magnetic order, or give one to a crystal that really has none."], "caution": "Some of these results are doubtful; see the notes after them.", "structure": {"cell": {"a": 7.038, "b": 12.084, "c": 6.82, "beta": 109.13}, "sites": [["Li", "2a", 0, 0, 0], ["Li", "4g", 0, 0.3534, 0], ["Cr", "2d", 0, 0.5, 0.5], ["Np", "4h", 0, 0.1717, 0.5], ["Se", "4i", 0.2735, 0, 0.737], ["Se", "8j", 0.2345, 0.3492, 0.7497]], "relaxed_in": "r²SCAN", "starting_structure": "a calculated one from the Alexandria database"}, "values": {"electron_mass_mₑ": 1.2, "electron_masses_by_direction_mₑ": {"at 4° from [101]": 0.76, "at 6° from [10−1]": 1.5, "along b": 1.6}, "electron_density_of_states_mass_mₑ": 1.6, "effective_density_of_conduction_states_at_300_K_per_cm3": 5.1e+19, "conduction_bottom_at": "near k = (0.72, 0.01, −0.29)", "distance_to_the_next_conduction_band_of_its_spin_eV": 0.12, "distance_to_the_conduction_bottom_of_the_other_spin_eV": 0.91, "hole_mass_mₑ": 1.4, "hole_masses_by_direction_mₑ": {"at 8° from the normal to the bc plane": 0.95, "along b": 1.1, "at 8° from c": 5.2}, "hole_density_of_states_mass_mₑ": 1.1, "effective_density_of_valence_states_at_300_K_per_cm3": 2.7e+19, "valence_top_at": "Γ", "distance_to_the_next_valence_band_of_its_spin_eV": 0.27, "distance_to_the_valence_top_of_the_other_spin_eV": 1.45}, "ground_state": {"method": "r²SCAN", "program": "dft", "energy_above_hull_meV_per_atom": 51, "magnetic_order": "ferromagnetic", "kind_of_order_is_decided_in_this_method": false}, "notes_on_the_results": {"notes": ["Spin–orbit coupling, which is left out, takes much of r²SCAN's gap, so the real masses may be far from these, and even several times lighter.", "The gap of these bands, 0.20 eV, is well under HSE06's, 0.84, so their edges may be other states than the real ones, or have other shapes.", "The real crystal may be a metal, without these band edges.", "The remaining notes are on the crystal's structure and ground state.", "The gap depends on the magnetic order: on the k-points of the final runs in r²SCAN, an order with opposed spins at +10.3 meV per Cr or Np atom has a gap about 0.3 eV wider than the given order's."]}, "run_times": {"this_property": ["r²SCAN single point with band energies, 6 runs (12 atoms, 180 k-points, spin-polarised): from 7.2 min (bands at 249 k-points) to 11 min (bands at 320 k-points) on 16 vCPUs (Intel Xeon), summing to 54 min.", "BoltzTraP2, band interpolation and Boltzmann transport (12 atoms, 5 bands, 605 irreducible k-points): 8 s on 4 vCPUs (Intel Xeon).", "Together these used 14 vCPU-hours."]}}